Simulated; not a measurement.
{"series": "Loss of H from MH2(NEt2) as a radical, in the gas", "what_changes": "the central atom, M", "about": "These values are gathered from the members' own records, and the series may have further members that aren't given here. A pair of members is compared in the methods that have both. The methods disagree on it if two put it in opposite orders, each by more than any stated margin, and it's otherwise too close to tell if one is within that margin. Signs are counted likewise. A percentage is null where the mean size is within the margin. Agreement between methods doesn't show that they're right.", "quantities": [{"quantity": "the reaction's enthalpy at 298 K, in kJ/mol", "methods_and_checks": ["Single points, in Gaussian bases, on PBE0-D3(BJ) structures, with shared vibrational and spin–orbit terms. CCSD(T) is in a triple-zeta basis, with MP2's correction to quadruple zeta. A member may never have been made. The check that follows covers only the members that are marked as within it. On 36 measured main-group bond enthalpies (nearly all to H, halogens or alkyls, and none of them to Ga or In), ωB97M-V is off by a mean of 10 kJ/mol (3.1%), and passes the marks that were set beforehand."], "members": [{"member": "BH2(NEt2)", "ωB97M-V": 449.7, "PBE0-D3(BJ)": 425.8, "r²SCAN-D4": 422.0, "ωB97M(2)": 445.7, "CCSD(T)": 443.6}, {"member": "AlH2(NEt2)", "ωB97M-V": 367.6, "PBE0-D3(BJ)": 336.5, "r²SCAN-D4": 339.5, "ωB97M(2)": 361.6, "CCSD(T)": 360.6}, {"member": "GaH2(NEt2)", "ωB97M-V": 342.7, "PBE0-D3(BJ)": 327.8, "r²SCAN-D4": 330.0, "ωB97M(2)": 344.2, "CCSD(T)": 347.0}, {"member": "InH2(NEt2)", "ωB97M-V": 304.2, "PBE0-D3(BJ)": 287.1, "r²SCAN-D4": 286.8, "ωB97M(2)": 300.9, "CCSD(T)": 301.5}], "agreement": {"margin": 4.0, "all methods": {"on_each_member's_sign": {"agree": 4, "disagree": 0}, "on_each_pair's_order": {"agree": 6, "disagree": 0}}, "PBE0-D3(BJ) against ωB97M-V": {"on_each_member's_sign": {"agree": 4, "disagree": 0}, "on_each_pair's_order": {"agree": 6, "disagree": 0}, "mean_difference": -21.7, "mean_absolute_difference_as_percent_of_the_mean_size": 5.9, "mean_absolute_difference_in_changes_between_members_as_percent_of_their_mean_size": 12.0}, "r²SCAN-D4 against ωB97M-V": {"on_each_member's_sign": {"agree": 4, "disagree": 0}, "on_each_pair's_order": {"agree": 6, "disagree": 0}, "mean_difference": -21.5, "mean_absolute_difference_as_percent_of_the_mean_size": 5.9, "mean_absolute_difference_in_changes_between_members_as_percent_of_their_mean_size": 12.2}, "ωB97M(2) against ωB97M-V": {"on_each_member's_sign": {"agree": 4, "disagree": 0}, "on_each_pair's_order": {"agree": 6, "disagree": 0}, "mean_difference": -2.95, "mean_absolute_difference_as_percent_of_the_mean_size": 1.0, "mean_absolute_difference_in_changes_between_members_as_percent_of_their_mean_size": 5.0}, "CCSD(T) against ωB97M-V": {"on_each_member's_sign": {"agree": 4, "disagree": 0}, "on_each_pair's_order": {"agree": 6, "disagree": 0}, "mean_difference": -2.87, "mean_absolute_difference_as_percent_of_the_mean_size": 1.4, "mean_absolute_difference_in_changes_between_members_as_percent_of_their_mean_size": 8.1}}}, {"quantity": "the length of the bond that breaks, in Å", "methods_and_checks": ["Relaxed in PBE0-D3(BJ), in the DFT code. On 33 measured gas-phase bond lengths, PBE0-D3(BJ) is off by a mean of 0.009 Å (0.5%), and passes the marks that were set beforehand."], "members": [{"member": "BH2(NEt2)", "PBE0-D3(BJ)": 1.198}, {"member": "AlH2(NEt2)", "PBE0-D3(BJ)": 1.584}, {"member": "GaH2(NEt2)", "PBE0-D3(BJ)": 1.547}, {"member": "InH2(NEt2)", "PBE0-D3(BJ)": 1.719}]}]}